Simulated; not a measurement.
{"formula": "Tl3O(OH)", "space_group": "C2/m", "property": "band gap", "method": {"name": "HSE06, without phonons or spin–orbit coupling, but for the values that name the coupling", "program": "dft", "known_error": "In our tests on 150 semiconductors to which it gave 1 to 4 eV, HSE06 missed the measured gap by 0.3 eV on average, and was up to about 1 eV too narrow in ionic ones."}, "notes": ["HSE06's band edges were sought on its k-mesh, at points where the ground state's bands lie at or near their edges, and where its own levels pointed to a narrower gap. So a place that symmetry doesn't fix is usually taken from those bands, and is only rough.", "The change that spin–orbit coupling makes to the gap is from HSE06 made self-consistent with it.", "Coordinates of k are in the reciprocal axes of the conventional cell."], "structure": {"cell": {"a": 21.608, "b": 3.536, "c": 6.962, "beta": 111.46}, "sites": [["Tl", "4i", 0.071, 0, 0.1862], ["Tl", "4i", 0.2347, 0, 0.2289], ["Tl", "4i", 0.4252, 0, 0.2836], ["O", "4i", 0.197, 0, 0.5378], ["O", "4i", 0.4613, 0, 0.6466], ["H", "4i", 0.1577, 0, 0.5729]], "relaxed_in": "r²SCAN+rVV10", "starting_structure": "a calculated one from the Alexandria database"}, "values": {"band_gap_eV": 1.21, "gap_type": "indirect", "valence_top_at": "near k = (0, 0.33, 0)", "conduction_bottom_at": "near k = (0.9, 0.48, −0.5)", "least_direct_gap_eV": 1.49, "least_direct_gap_at": "zone-boundary point k = (0.5, 0.5, −0.5)", "band_gap_with_spin_orbit_eV": 1.18, "least_direct_gap_with_spin_orbit_eV": 1.46}, "ground_state": {"method": "r²SCAN+rVV10", "program": "dft", "energy_above_hull_meV_per_atom": 62, "band_gap_eV": 0.88, "band_gap_with_spin_orbit_eV": 0.86, "magnetic_order": "none"}, "run_times": {"this_property": ["HSE06 single point with band energies, 2 runs (12 atoms): 16 s (15 k-points, bands at 3 k-points) and 46 s (80 k-points, bands at 4 k-points) on 16 vCPUs.", "HSE06+SOC single point with band energies (12 atoms, 15 k-points, bands at 3 k-points): 65 s on 16 vCPUs (AMD EPYC).", "Together these used 34 vCPU-minutes."]}}